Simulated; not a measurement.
{"formula": "Y2IrGe2", "space_group": "C2/m", "property": "surface energy and work function", "of": {"face": "(0 1 0)", "termination": "Y2IrGe2, with Y2IrGe2 at 2.15 Å beneath it as cut"}, "method": {"name": "r²SCAN on a slab", "program": "dft", "known_error": "In our r²SCAN tests, work functions were 0.2 eV too low on average and up to 0.7 (37 faces of 16 crystals), and five elements' mean surface energies within 21% of measurement; compounds' are untested."}, "notes": ["The surface stress is rough: in our test on one face of a metal, it went from 0.8 to 1.9 N/m with the mesh and the thickness.", "The cut breaks 20.7 Y–Ge (2.99 to 3.26 Å), 8.3 Y–Ir (2.99 to 3.13 Å), 6.2 Y–Y (3.75 to 3.86 Å) and 4.1 Ir–Ge (2.49 Å) bonds per nm², for the two new faces together.", "The slab is bare and stoichiometric. A learned potential (PET-OMat) chose its cut and starting positions, from which r²SCAN relaxed it. A reconstruction may have been missed, and no other thickness was tried.", "The values leave out spin–orbit coupling."], "values": {"surface_energy_J_per_m2": 1.68, "work_function_eV": 3.92, "tensile_surface_stress_averaged_over_directions_N_per_m": 0.9, "outer_atoms_move_out_from_slab_middle_A": {"Y": {"least": -0.18, "greatest": -0.01}, "Ir": -0.13, "Ge": {"least": -0.07, "greatest": 0.26}}}, "structure": {"cell": {"a": 10.506, "b": 4.291, "c": 10.315, "beta": 116.96}, "sites": [["Y", "4i", 0.0103, 0, 0.3315], ["Y", "4i", 0.1904, 0, 0.118], ["Ir", "4i", 0.2707, 0, 0.665], ["Ge", "4i", 0.3505, 0, 0.4462], ["Ge", "4i", 0.482, 0, 0.1156]], "relaxed_in": "r²SCAN", "starting_structure": "a calculated one, made by putting other elements into a structure from the Materials Project or the Crystallography Open Database and relaxing it with the learned potential PET-OMat", "slab": {"atoms": 50, "thickness_A": 10.7, "surface_cell": {"a": 10.31, "b": 10.51, "gamma": 63.0}}}, "ground_state": {"method": "r²SCAN", "program": "dft", "energy_above_hull_meV_per_atom": 0, "magnetic_order": "none"}, "run_times": {"this_property": ["The learned potential PET-OMat, first guess at the structure, which DFT may not use (10 atoms): 16 s on 4 vCPUs (Intel Xeon).", "The learned potential PET-OMat, screening and relaxations of candidate slabs, 3 runs (at most 112 atoms): from 34 s (1 face) to 2.3 min (14 faces) on 16 vCPUs, summing to 3.7 min.", "r²SCAN relaxation in a fixed cell (30 atoms, 36 k-points, cell with vacuum, 5 steps): 97 s on 4 vCPUs (AMD EPYC 9R45).", "r²SCAN relaxation in a fixed cell, 2 runs (cell with vacuum): 44 s (20 atoms, 81 k-points, 5 steps) and 3.4 min (50 atoms, 16 k-points, 10 steps) on 16 vCPUs (Intel Xeon).", "r²SCAN single point, 3 runs: from 1.7 min (10 atoms, 1,014 k-points) to 3.2 min (10 atoms, 1,352 k-points) on 4 vCPUs, summing to 6.8 min.", "r²SCAN single point, 3 runs: from 40 s (20 atoms, 169 k-points, cell with vacuum) to 1.8 min (10 atoms, 1,116 k-points) on 16 vCPUs (Intel Xeon), summing to 4.0 min.", "Together these used 3.7 vCPU-hours.", "These runs were for 3 cuts of its faces together."]}}